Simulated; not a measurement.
{"formula": "Fe5GaAl2", "space_group": "I4/mmm", "property": "relaxed structure and formation energy", "method": {"name": "r²SCAN", "program": "dft", "known_error": "On magnetic metals in our tests, it missed measured formation enthalpies by 0.08 eV per atom and volumes by 2% on average. Its competing phases and elements may have used one too. Put on one zero, their energies agreed within 0.13 meV per atom in nine of ten, but about one magnetic run in fifty ended in another state."}, "notes": ["A learned potential took the relaxation's first steps, and DFT finished it. No distortion of lower symmetry was looked for, except any that an order of spins or orbitals brings, so the crystal may be unstable against one.", "The hull is built from a list of measured and predicted phases of these elements, in the same method. Most of those were relaxed by a learned potential and then loosely by DFT, which in a few left the potential's cell as it was.", "In our tests the cohesive energies of 22 transition metals missed by 0.4 eV per atom on average, and a compound carries its elements' errors in proportion.", "The states at the Fermi level are averaged over about 0.1 eV.", "A label such as Fe1 counts that element's sites, in the structure's order.", "The formation energy is relative to ferromagnetic bcc Fe, α-Ga and fcc Al.", "Our list of phases has no other structure of this formula, so none was compared.", "r²SCAN puts the magnetic metals Cr, Fe and Co too low in energy beside many of their compounds, so one that has been made can seem unstable, most of all where that element is among its competing phases. In our tests, the formation energies of CoSb, Co₂P, Zr₂Co, HfCo₂, FeGe, FeSi and Cr₃Si lay about 0.1 to 0.2 eV per atom above measured ones, but those of Pt's alloys with Cr or Fe (CrPt₃, FePt, FePt₃ and Fe₃Pt) lay about as far below.", "r²SCAN can give a metal moments that are too large, or that the real one lacks, and can choose the wrong order."], "structure": {"cell": {"a": 6.108, "c": 5.379}, "sites": [["Fe", "2a", 0, 0, 0], ["Fe", "8f", 0.25, 0.25, 0.25], ["Ga", "2b", 0, 0, 0.5], ["Al", "4c", 0, 0.5, 0]], "relaxed_in": "r²SCAN", "before_relaxation": {"source": "a calculated one from the Alexandria database", "space_group": "I4/mmm", "cell": {"a": 5.747, "c": 5.716}, "sites": [["Fe", "2a", 0, 0, 0], ["Fe", "8f", 0.25, 0.25, 0.25], ["Ga", "2b", 0, 0, 0.5], ["Al", "4c", 0, 0.5, 0]]}}, "values": {"formation_energy_eV_per_atom": -0.108, "energy_above_hull_meV_per_atom": 92, "cohesive_energy_eV_per_atom": 4.28, "band_gap_eV": 0.0, "states_at_fermi_level_per_eV_per_atom": 0.7, "unenhanced_sommerfeld_coefficient_mJ_per_K2_per_mol_of_atoms": 1.64, "density_g_per_cm3": 6.67, "volume_Å3_per_atom": 12.54, "magnetic_order": "ferromagnetic", "kind_of_order_is_decided_in_this_method": true, "net_moment_μB_per_formula_unit": 12.07, "dimensions_of_bonding": 3, "is_polar": false, "nearest_neighbours_Å": {"Fe–Al": 2.54, "Fe–Fe": 2.54, "Fe–Ga": 2.54}, "neighbours": {"Fe1": "8 Fe at 2.54 Å and 2 Ga at 2.69 Å", "Fe2": "2 Ga at 2.54 Å, 4 Fe (2 at 2.54 and 2 at 2.69 Å) and 4 Al at 2.54 Å", "Ga": "10 Fe (8 at 2.54 and 2 at 2.69 Å)", "Al": "8 Fe at 2.54 Å and 2 Al at 2.69 Å"}, "shortest_distances_of_other_pairs_Å": {"Ga–Al": 3.05}, "lowest_mixture_of_other_formulas": [{"formula": "Fe2Al", "space_group": "P-3m1", "share_of_atoms": 0.6, "formation_energy_eV_per_atom": -0.227, "structure_is_from": "Alexandria"}, {"formula": "Fe4GaAl", "space_group": "C2/m", "share_of_atoms": 0.3, "formation_energy_eV_per_atom": -0.178, "structure_is_from": "Alexandria"}, {"formula": "FeGa3", "space_group": "P4_2/mnm", "share_of_atoms": 0.1, "formation_energy_eV_per_atom": -0.103, "structure_is_from": "the Materials Project"}], "energy_above_that_mixture_meV_per_atom": 92}, "run_times": {"relaxation_and_ground_state": ["The learned potential PET-OMat, first guess at the structure, which DFT may not use (8 atoms): 7 s on 4 vCPUs (Intel Xeon).", "r²SCAN single point, 11 runs: from 5 s (8 atoms, 8×8×8 k-mesh, light settings) to 66 s (16 atoms, 256 k-points, spin-polarised, light settings) on 4 vCPUs, summing to 4.4 min.", "r²SCAN single point, 2 runs (16 atoms, spin-polarised): 20 s (432 k-points) and 31 s (490 k-points) on 16 vCPUs.", "r²SCAN relaxation, 5 runs (spin-polarised): from 36 s (8 atoms, 8×8×8 k-mesh, 8 steps) to 1.8 min (16 atoms, 180 k-points, 18 steps) on 4 vCPUs, summing to 4.9 min.", "r²SCAN single point (16 atoms, 256 k-points, spin-polarised, light settings): 2.2 min on 4 vCPUs (Intel Xeon).", "r²SCAN single point with band energies (8 atoms, 864 k-points, bands at 216 k-points, spin-polarised): 45 s on 4 vCPUs (Intel Xeon 6975P-C).", "Together these used 63 vCPU-minutes."]}}